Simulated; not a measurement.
{"title": "N (adatom) + Si (top layer) → N (top layer) + Si (adatom), on Si(001)-2×1, strained by +3.0% in its plane, with its path", "sort": "an adatom's exchange into the top layer", "process": "epitaxy on Si from the vapour, or its doping, pretreatment or contamination", "equation": "N (adatom) + Si (top layer) → N (top layer) + Si (adatom)", "surface": "Si(001)-2×1, strained by +3.0% in its plane: rows of dimers, eight to a cell. It is clean. Before the step it holds one adatom, in the lowest place that was found outside the top layer. The displaced atom ends wherever the lowest path that was found leaves it, which needn't be its own lowest place.", "series": [{"series": "an adatom's exchange into the top layer, as the dopant changes (crystal: Si; face: (001)-2×1; cover: none; strain: strained by +3.0% in its plane)", "what_changes": "the dopant", "here": "N"}, {"series": "an adatom's exchange into the top layer, as the strain changes (dopant: N; crystal: Si; face: (001)-2×1; cover: none)", "what_changes": "the strain", "here": "strained by +3.0% in its plane"}], "method": {"slab": "The slab has 7 atomic layers, and was built, before its strain, at the bulk's r²SCAN+rVV10 lattice constants. Its lowest two layers are held, as is the underside's ending of H. The top's reconstruction and cover were chosen, and weren't tested against others. For this record DFT relaxed all but the 64 held atoms of the slab's 145 (Si₁₁₂NH₃₂), in a periodic cell of 15.84 by 15.84 Å at 90° (2.51 nm²) that is 22.5 Å high.", "dft": "Plane-wave PAW DFT in our DFT code, with a cutoff of 510 eV (around which the plane waves fade out), the single k-point (0.25, 0.25), Gaussian smearing of 0.02 eV and a dipole correction. Structures were converged on r²SCAN+rVV10's own forces, to 0.03 eV/Å unless a doubt says otherwise, by our optimiser, in which a learned potential only chooses the next point. Each energy is then a single point with a search for lower electronic states, magnetic ones included. The values in HSE06-D3(BJ), rev-vdW-DF2 and RPBE are such single points on r²SCAN+rVV10's structures, and not those methods' own minima or saddles. RPBE has no dispersion term, so can put a state that dispersion binds, as it does a large adsorbed molecule, far too high.", "search": "Paths were searched with the potential PET-MAD (PET-MAD-S 1.6, learned from r²SCAN without spin), with D3(BJ) added. It relaxed 32 chains of images to 8 given ends, and found 30 paths, repeats included. DFT's path ran on past the finished exchange, to an end that was little or no lower, and that tail is left out. 5 of the lowest paths were then tried in DFT. The record gives one that runs downhill from the gas if there is one, and otherwise the lowest, preferring those without side reactions. Each saddle has a negative curvature in DFT, and was followed down on both sides. A lower path, or another reaction altogether, may exist.", "zero_point_terms": "They are harmonic, from the vibrations of 5 atoms at and around the reacting bonds, with all the others held. Each is for r²SCAN+rVV10's own states, and needn't suit a method whose value is between others. ", "warnings": "The optimiser's points go through the program's interface for dynamics, which can warn of a trajectory's energy whenever the search jumps to an unrelated structure. A real change of electronic state at a given structure shows against its single point, and is then listed as a doubt."}, "known_errors": ["This sort of step hasn't been checked against measurements. Where 17 of our saddles' energies from the gas were set against experiments, mostly for small molecules on silicon and metals, r²SCAN+rVV10 was off by 0.38 eV on average (70% of their mean size), and too low in 16. On the same structures the error was 0.30 eV (55%) in rev-vdW-DF2, 0.28 eV (51%) in RPBE.", "In 94 random steps of this kind, a second search with two to four times the tries found a path more than 0.1 eV lower, or one with no barrier, in 6, where barriers averaged 1.0 eV. Six slower ones hadn't ended, and neither search can find a mechanism that wasn't among its routes.", "On our structures, mostly of non-metals, VASP's single points repeated 133 of r²SCAN+rVV10's barriers to 0.008 eV on average (1% of their mean size), and 159 reaction energies to 0.012 eV (1%). A finer k-mesh moved such values by under 0.01 eV on average (under 1%), and by 0.17 eV at most.", "Energies are electronic ones, extrapolated to no smearing, with no zero-point, thermal or entropy terms and no spin–orbit coupling. They hold for this slab and coverage, and the slab's size wasn't varied for this case."], "doubts": ["Some of these results are doubtful; see the notes after them."], "reacting_bonds": {"site_and_mechanism": "the N adatom takes a top Si atom's place, and pushes it out onto the surface"}, "outcome": "7 saddles were found on the path.", "values": [{"quantity": "barrier", "definition": "The energy of saddle 2 less that of the surface before the step. It's the path's largest rise from a minimum to a later saddle.", "eV": {"r²SCAN+rVV10": 1.26, "HSE06-D3(BJ)": 1.27, "rev-vdW-DF2": 1.11, "RPBE": 1.11}, "agreement": "The slab's 3 methods with dispersion span 0.16 eV, or 13% of r²SCAN+rVV10's value.", "zero_point_term_to_add_eV": {"r²SCAN+rVV10": -0.04}}, {"quantity": "reverse barrier", "definition": "The energy of saddle 2 less that of intermediate 2. It's the largest such rise on the way back from the path's end.", "eV": {"r²SCAN+rVV10": 0.9, "HSE06-D3(BJ)": 0.96, "rev-vdW-DF2": 0.72, "RPBE": 0.77}, "agreement": "The slab's 3 methods with dispersion span 0.24 eV, or 27% of r²SCAN+rVV10's value.", "zero_point_term_to_add_eV": {"r²SCAN+rVV10": -0.03}}, {"quantity": "reaction energy", "definition": "The energy of the path's end less that of the surface before the step. It's negative where the step releases energy. The product is the minimum in which this path ends, and may not be the lowest.", "eV": {"r²SCAN+rVV10": 0.73, "HSE06-D3(BJ)": 0.73, "rev-vdW-DF2": 0.64, "RPBE": 0.67}, "agreement": "The slab's 3 methods with dispersion agree on the sign, and span 0.09 eV, or 12% of r²SCAN+rVV10's value. RPBE, without dispersion, has the same sign as r²SCAN+rVV10.", "zero_point_term_to_add_eV": {"r²SCAN+rVV10": -0.03}}, {"quantity": "reaction energy to the lowest product found", "definition": "The same equation's energy, to the lowest product found, which DFT relaxed from a like state that this or another case had reached on the same face. This case's series take this value. In it Si11 is bonded to Si12, Si28 and Si16; N145 is bonded to Si12, Si27 and Si23.", "eV": {"r²SCAN+rVV10": 0.15, "HSE06-D3(BJ)": 0.29, "rev-vdW-DF2": 0.26, "RPBE": 0.26}, "agreement": "The slab's 3 methods with dispersion agree on the sign, and span 0.14 eV, or 93% of r²SCAN+rVV10's value. RPBE, without dispersion, has the same sign as r²SCAN+rVV10."}], "rate_constants": {"about": "log₁₀ of rates in s⁻¹ over one saddle at one site, by harmonic transition-state theory. Each takes its method's energies, and r²SCAN+rVV10's quantum vibrations of the atoms that the zero-point terms cover, with those under 50 cm⁻¹ raised to that. The spread is that of the methods with dispersion. It isn't the whole error, since tunnelling, other paths, anharmonic motion and the other atoms' entropy are left out. None is given where a barrier is too low for the theory, or from a molecule that the method binds by under 3kT. They haven't been checked against measurements, and aren't rates of growth or etching.", "tables": [{"of": "From the surface before the step over saddle 2.", "rates": [{"celsius": 400, "log10_per_second": {"r²SCAN+rVV10": 3.7, "HSE06-D3(BJ)": 3.7, "rev-vdW-DF2": 4.9, "RPBE": 4.9}, "spread_in_decades": 1.2}, {"celsius": 600, "log10_per_second": {"r²SCAN+rVV10": 5.9, "HSE06-D3(BJ)": 5.8, "rev-vdW-DF2": 6.7, "RPBE": 6.7}, "spread_in_decades": 0.9}, {"celsius": 800, "log10_per_second": {"r²SCAN+rVV10": 7.2, "HSE06-D3(BJ)": 7.2, "rev-vdW-DF2": 7.9, "RPBE": 7.9}, "spread_in_decades": 0.7}, {"celsius": 1000, "log10_per_second": {"r²SCAN+rVV10": 8.1, "HSE06-D3(BJ)": 8.1, "rev-vdW-DF2": 8.7, "RPBE": 8.7}, "spread_in_decades": 0.6}]}, {"of": "Backwards from intermediate 2 over saddle 2.", "rates": [{"celsius": 400, "log10_per_second": {"r²SCAN+rVV10": 6.3, "HSE06-D3(BJ)": 5.9, "rev-vdW-DF2": 7.6, "RPBE": 7.3}, "spread_in_decades": 1.7}, {"celsius": 600, "log10_per_second": {"r²SCAN+rVV10": 7.8, "HSE06-D3(BJ)": 7.5, "rev-vdW-DF2": 8.8, "RPBE": 8.6}, "spread_in_decades": 1.3}, {"celsius": 800, "log10_per_second": {"r²SCAN+rVV10": 8.8, "HSE06-D3(BJ)": 8.5, "rev-vdW-DF2": 9.6, "RPBE": 9.4}, "spread_in_decades": 1.1}, {"celsius": 1000, "log10_per_second": {"r²SCAN+rVV10": 9.4, "HSE06-D3(BJ)": 9.2, "rev-vdW-DF2": 10.1, "RPBE": 10.0}, "spread_in_decades": 0.9}]}]}, "notes": ["HSE06-D3(BJ)'s values are less sure, since the program warned of the surface before the step, saddle 1, saddle 2, intermediate 2, saddle 3, saddle 4, saddle 5, saddle 6, saddle 7 and the path's end (dispersion reference change, gap may close).", "rev-vdW-DF2's values are less sure, since the program warned of saddle 3 and saddle 4 (unconfirmed state)."], "states": {"about": "All of these are r²SCAN+rVV10's, unless a key names another method. An atom's number is its place in the cell, and a bonded neighbour is any atom within about 1.3 times the sum of the covalent radii, which at a saddle can be a mere contact. Energies count from the surface before the step, with any arriving gas far away. An imaginary wavenumber is from DFT's curvature along a direction that the optimiser's model gave, so its size is a lower limit. Bader's charges are left out where their basins were doubtful, and on a slab with covalent bonds between like atoms, where their signs can mislead. Löwdin's are on another scale, and are too positive by the electrons that their orbitals miss, as their mean shows. Atoms' moments are Hirshfeld's. A slab's gap and edges are those of the whole thin slab at its k-points, surface states and underside included, so they aren't the material's own. Those points omit Γ, so they can overstate even the slab's gap, and serve only to compare states. The dipole is the whole cell's, and is positive where its positive end is on top.", "in_order": [{"state": "the surface before the step", "is": "a minimum", "energy_eV": 0.0, "bonded_neighbours_Å": {"N145": "Si12 1.63, Si11 1.65", "Si12": "N145 1.63, Si28 2.35, Si24 2.35"}, "loewdin_charges_e": {"N145": -0.89, "Si12": 0.75, "mean of all atoms": 0.04}, "moments_muB": {"cell": 1.0, "Si2": 0.44, "Si1": -0.31, "Si3": 0.2, "Si8": 0.16}, "gap_eV": {"r²SCAN+rVV10": 0.19, "HSE06-D3(BJ)": 0.31}, "band_edges_from_the_vacuum_eV": {"r²SCAN+rVV10": {"highest_filled": -4.91, "lowest_empty": -4.71}, "HSE06-D3(BJ)": {"highest_filled": -4.88, "lowest_empty": -4.57}}, "dipole_e_Å": -0.29}, {"state": "the path's start", "is": "a minimum", "energy_eV": 0.0}, {"state": "saddle 1", "is": "a saddle", "energy_eV": 0.86, "imaginary_wavenumber_per_cm": 165, "bonded_neighbours_Å": {"N145": "Si11 1.69, Si12 1.72, Si24 2.13", "Si12": "N145 1.72, Si24 2.42, Si28 2.43"}, "loewdin_charges_e": {"N145": -0.81, "Si12": 0.41, "mean of all atoms": 0.04}, "moments_muB": {"cell": 1.0, "Si2": 0.43, "Si1": -0.33, "Si12": 0.19, "Si11": 0.18}, "gap_eV": {"r²SCAN+rVV10": 0.35, "HSE06-D3(BJ)": 0.59}, "dipole_e_Å": -0.22, "other_bonds_since_the_reactants": "Si24–N145 formed"}, {"state": "intermediate 1", "is": "a minimum", "energy_eV": 0.81, "other_bonds_since_the_reactants": "Si24–N145 formed"}, {"state": "saddle 2", "is": "a saddle", "energy_eV": 1.26, "imaginary_wavenumber_per_cm": 190, "bonded_neighbours_Å": {"N145": "Si12 1.66, Si24 1.70", "Si12": "N145 1.66, Si11 2.40, Si28 2.46"}, "loewdin_charges_e": {"N145": -0.83, "Si12": 0.52, "mean of all atoms": 0.04}, "moments_muB": {"cell": 1.0, "Si2": 0.43, "Si1": -0.33, "Si12": 0.3, "Si11": 0.27}, "gap_eV": {"r²SCAN+rVV10": 0.38, "HSE06-D3(BJ)": 0.65}, "dipole_e_Å": -0.24, "other_bonds_since_the_reactants": "Si24–N145 formed, and Si11–N145 and Si12–Si24 parted"}, {"state": "intermediate 2", "is": "a minimum", "energy_eV": 0.36, "bonded_neighbours_Å": {"N145": "Si12 1.62, Si24 1.68", "Si12": "N145 1.62, Si28 2.33, Si11 2.33"}, "loewdin_charges_e": {"N145": -0.9, "Si12": 0.74, "mean of all atoms": 0.04}, "moments_muB": {"cell": 1.0, "Si11": 0.49, "Si2": 0.43, "Si1": -0.34}, "gap_eV": {"r²SCAN+rVV10": 0.41, "HSE06-D3(BJ)": 0.65}, "dipole_e_Å": -0.29, "other_bonds_since_the_reactants": "Si11–Si12 and Si24–N145 formed, and Si11–N145 parted"}, {"state": "saddle 3", "is": "a saddle", "energy_eV": 0.44, "imaginary_wavenumber_per_cm": 134, "bonded_neighbours_Å": {"N145": "Si12 1.62, Si24 1.68", "Si12": "N145 1.62, Si28 2.31, Si11 2.35"}, "loewdin_charges_e": {"N145": -0.9, "Si12": 0.73, "mean of all atoms": 0.04}, "moments_muB": {"cell": 1.0, "Si11": 0.5, "Si8": 0.45, "Si2": 0.43, "Si7": -0.42}, "gap_eV": {"r²SCAN+rVV10": 0.36, "HSE06-D3(BJ)": 0.63}, "dipole_e_Å": -0.21, "other_bonds_since_the_reactants": "Si11–Si12 and Si24–N145 formed, and Si11–N145 parted"}, {"state": "intermediate 3", "is": "a minimum", "energy_eV": 0.42, "other_bonds_since_the_reactants": "Si11–Si12 and Si24–N145 formed, and Si11–N145 parted"}, {"state": "saddle 4", "is": "a saddle", "energy_eV": 0.49, "imaginary_wavenumber_per_cm": 151, "bonded_neighbours_Å": {"N145": "Si12 1.62, Si24 1.68", "Si12": "N145 1.62, Si28 2.31, Si11 2.35"}, "loewdin_charges_e": {"N145": -0.9, "Si12": 0.73, "mean of all atoms": 0.04}, "moments_muB": {"cell": 1.0, "Si11": 0.5, "Si8": 0.45, "Si2": 0.43, "Si7": -0.42}, "gap_eV": {"r²SCAN+rVV10": 0.31, "HSE06-D3(BJ)": 0.57}, "dipole_e_Å": -0.22, "other_bonds_since_the_reactants": "Si11–Si12 and Si24–N145 formed, and Si11–N145 parted"}, {"state": "intermediate 4", "is": "a minimum", "energy_eV": 0.46, "other_bonds_since_the_reactants": "Si11–Si12 and Si24–N145 formed, and Si11–N145 parted"}, {"state": "saddle 5", "is": "a saddle", "energy_eV": 0.46, "imaginary_wavenumber_per_cm": 93, "bonded_neighbours_Å": {"N145": "Si12 1.62, Si24 1.68", "Si12": "N145 1.62, Si28 2.31, Si11 2.35"}, "loewdin_charges_e": {"N145": -0.9, "Si12": 0.73, "mean of all atoms": 0.04}, "moments_muB": {"cell": -1.0, "Si11": -0.49, "Si2": 0.43, "Si8": -0.35, "Si1": -0.34}, "gap_eV": {"r²SCAN+rVV10": 0.35, "HSE06-D3(BJ)": 0.63}, "dipole_e_Å": -0.26, "other_bonds_since_the_reactants": "Si11–Si12 and Si24–N145 formed, and Si11–N145 parted"}, {"state": "intermediate 5", "is": "a minimum", "energy_eV": 0.43, "other_bonds_since_the_reactants": "Si11–Si12 and Si24–N145 formed, and Si11–N145 parted"}, {"state": "saddle 6", "is": "a saddle", "energy_eV": 0.49, "imaginary_wavenumber_per_cm": 194, "bonded_neighbours_Å": {"N145": "Si12 1.62, Si24 1.68", "Si12": "N145 1.62, Si28 2.32, Si11 2.34"}, "loewdin_charges_e": {"N145": -0.89, "Si12": 0.71, "mean of all atoms": 0.04}, "moments_muB": {"cell": 1.0, "Si2": 0.43, "Si1": -0.34, "Si11": 0.27, "Si15": 0.24}, "gap_eV": {"r²SCAN+rVV10": 0.24, "HSE06-D3(BJ)": 0.45}, "dipole_e_Å": -0.29, "other_bonds_since_the_reactants": "Si11–Si12 and Si24–N145 formed, and Si11–N145 parted"}, {"state": "intermediate 6", "is": "a minimum", "energy_eV": 0.4, "other_bonds_since_the_reactants": "Si11–Si12 and Si24–N145 formed, and Si11–N145 and Si12–Si24 parted"}, {"state": "saddle 7", "is": "a saddle", "energy_eV": 0.81, "imaginary_wavenumber_per_cm": 156, "bonded_neighbours_Å": {"N145": "Si12 1.68, Si24 1.76, Si28 2.17", "Si12": "N145 1.68, Si11 2.31, Si28 2.33, Si27 2.92"}, "loewdin_charges_e": {"N145": -0.87, "Si12": 0.64, "mean of all atoms": 0.04}, "moments_muB": {"cell": 1.0, "Si15": 0.46, "Si2": 0.43, "Si1": -0.33}, "gap_eV": {"r²SCAN+rVV10": 0.38, "HSE06-D3(BJ)": 0.67}, "dipole_e_Å": -0.22, "other_bonds_since_the_reactants": "Si11–Si12, Si12–Si27, Si24–N145 and Si28–N145 formed, and Si11–N145 and Si12–Si24 parted"}, {"state": "the path's end", "is": "a minimum", "energy_eV": 0.73, "bonded_neighbours_Å": {"N145": "Si12 1.74, Si24 1.82, Si28 1.86", "Si12": "N145 1.74, Si11 2.29, Si28 2.45, Si27 2.71"}, "loewdin_charges_e": {"N145": -0.88, "Si12": 0.56, "mean of all atoms": 0.04}, "moments_muB": {"cell": 1.0, "Si2": 0.43, "Si15": 0.41, "Si1": -0.33, "Si12": 0.17}, "gap_eV": {"r²SCAN+rVV10": 0.28, "HSE06-D3(BJ)": 0.57}, "dipole_e_Å": -0.19, "other_bonds_since_the_reactants": "Si11–Si12, Si12–Si27, Si24–N145 and Si28–N145 formed, and Si11–N145 and Si12–Si24 parted"}]}, "structures": {"about": "Positions in Å of the reacting groups and the atoms that hold them, with the vacuum along +z. The slab is periodic in its plane, so two bonded atoms may be printed a cell apart. The minima and saddles are r²SCAN+rVV10's.", "the path's start": "Si11 8.45 7.92 14.55; Si12 11.27 7.92 14.59; Si24 11.86 5.88 13.59; Si27 7.96 10.02 13.62; Si28 11.86 9.96 13.59; N145 9.86 7.92 15.42", "saddle 1": "Si11 8.69 7.78 14.41; Si12 11.87 8.10 15.04; Si24 11.60 6.08 13.73; Si27 8.08 9.96 13.66; Si28 11.86 10.04 13.57; N145 10.31 7.44 14.74", "saddle 2": "Si11 8.74 7.91 14.67; Si12 10.96 8.51 15.34; Si24 11.66 5.87 13.53; Si27 8.04 9.92 13.60; Si28 11.81 10.07 13.63; N145 10.98 7.04 14.56", "saddle 3": "Si11 8.51 8.05 14.71; Si12 10.85 8.32 14.64; Si24 11.88 5.84 13.67; Si27 7.96 10.04 13.61; Si28 11.75 10.16 13.57; N145 11.97 7.15 14.72", "saddle 4": "Si11 8.52 8.04 14.71; Si12 10.85 8.31 14.65; Si24 11.88 5.83 13.69; Si27 7.96 10.04 13.61; Si28 11.74 10.15 13.59; N145 11.98 7.14 14.73", "saddle 5": "Si11 8.52 8.05 14.73; Si12 10.86 8.31 14.66; Si24 11.88 5.81 13.69; Si27 7.96 10.04 13.61; Si28 11.75 10.16 13.60; N145 11.99 7.14 14.71", "saddle 6": "Si11 8.45 8.03 14.90; Si12 10.76 8.27 14.65; Si24 11.85 5.75 13.69; Si27 7.95 9.97 13.63; Si28 11.76 10.11 13.63; N145 11.91 7.13 14.65", "saddle 7": "Si11 8.00 7.94 15.20; Si12 10.22 8.38 14.78; Si24 11.79 6.02 13.54; Si27 7.96 9.82 13.63; Si28 11.75 9.71 13.62; N145 11.62 7.63 14.23", "the path's end": "Si11 7.84 7.86 15.19; Si12 10.02 8.48 14.84; Si24 11.74 6.15 13.53; Si27 7.97 9.78 13.64; Si28 11.79 9.55 13.54; N145 11.50 7.84 14.18"}, "notes_on_the_results": {"doubts": ["In at least one state a bare dimer is flat, with opposed spins, where the clean face's are buckled. ", "The program warned of the electronic state or energy of the lowest product (unconfirmed state).", "The program warned of the lowest product in rev-vdW-DF2 (unconfirmed state).", "The program warned of the lowest product in HSE06-D3(BJ) (dispersion reference change).", "The program warned of the electronic state or energy of saddle 5 (changed order)."]}, "run_times": ["relaxations with the learned potential PET-MAD and D3(BJ), 5 runs (145 atoms): 69 to 352 s each on 8 vCPUs (AMD EPYC, Intel Xeon).", "r²SCAN+rVV10 relaxation in our DFT code, with the learned potential PET-MAD choosing the steps, 7 runs (145 atoms): 592 to 3,322 s each on 16 vCPUs (AMD EPYC, Intel Xeon).", "r²SCAN+rVV10 single point in our DFT code, with a search for lower electronic states, 21 runs (145 atoms): 237 to 1,183 s each on 16 vCPUs (AMD EPYC, Intel Xeon).", "search for the step's paths with the learned potential PET-MAD and D3(BJ) (145 atoms): 9,343 s on 16 vCPUs (AMD EPYC).", "r²SCAN+rVV10 search for saddles and their ends in our DFT code, with the learned potential PET-MAD choosing the steps (145 atoms): 32,190 s on 16 vCPUs (Intel Xeon).", "rev-vdW-DF2 single point in our DFT code, with a search for lower electronic states, 3 runs (145 atoms): 353 to 456 s each on 16 vCPUs (AMD EPYC, Intel Xeon).", "RPBE single point in our DFT code, with a search for lower electronic states, 3 runs (145 atoms): 118 to 925 s each on 16 vCPUs (AMD EPYC, Intel Xeon).", "HSE06-D3(BJ) single point in our DFT code, with a search for lower electronic states (145 atoms): 28 s on one H100.", "HSE06-D3(BJ) single point in our DFT code, with a search for lower electronic states, 2 runs (145 atoms): 1,307 to 2,121 s each on 16 vCPUs (Intel Xeon).", "rev-vdW-DF2 single points on 8 structures in our DFT code, with a search for lower electronic states (145 atoms): 2,202 s on 16 vCPUs (AMD EPYC).", "RPBE single points on 8 structures in our DFT code, with a search for lower electronic states (145 atoms): 4,203 s on 16 vCPUs (Intel Xeon).", "HSE06-D3(BJ) single points on 8 structures in our DFT code, with a search for lower electronic states (145 atoms): 7,881 s on 16 vCPUs (AMD EPYC).", "r²SCAN+rVV10 force constants by finite differences in our DFT code, 10 runs (145 atoms): 759 to 4,743 s each on 16 vCPUs (AMD EPYC, Intel Xeon)."]}